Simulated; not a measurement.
{"formula": "CaAuAs", "space_group": "P6_3/mmc", "property": "Seebeck coefficient against doping and temperature", "of": {"carriers": "electrons"}, "method": {"name": "Boltzmann equation at a constant relaxation time, on HSE06's bands with spin–orbit coupling, as our own script fitted them to its levels and r²SCAN's", "program": "The DFT code and BoltzTraP2 26.3.1", "known_error": "In our tests on five undoped semimetals at 300 K, it had the wrong sign in two, and missed the measured coefficients by 8 to 79 μV/K, while it gave another, Fe₂VAl, a false gap of about 1 eV. In later tests with the DFT code on ScAs and WSi₂, whose bands overlap by over 1 eV, it had the right signs, and missed their small coefficients by up to 7 μV/K. Our only test on a doped crystal whose bands overlap by over 0.1 eV in r²SCAN was Cu₃SbSe₄, which is really a semiconductor, and there it missed measured coefficients by up to 370 μV/K."}, "notes": ["BoltzTraP2 interpolated the bands from 363 k-points that symmetry leaves distinct, and misses further points near the edges by about 3 meV.", "Each mass is that of one parabolic band with as many electrons and the same conductivity or Seebeck coefficient. Those are of the electrons alone, and count the undoped crystal's own among them.", "The values without an axis are for grains of all orientations side by side.", "While one sign of carrier conducts, the coefficient depends on how the relaxation time changes with energy, and not on its length. The second set of values has scattering in proportion to the density of states, which in doped crystals missed measurements by more, nearly always falling short, and sometimes had the wrong sign. Among undoped semimetals it had the measured sign in CoSi, NbP, NbAs, TaAs and ScAs, but on r²SCAN's bands not in Fe₂VAl.", "Doping only moves the Fermi level in the static crystal's bands, which is crude at 10²¹ per cm³. Phonon drag and polarons are left out, and whether the crystal can be so doped or so heated isn't calculated."], "caution": "Some of these results are doubtful; see the notes after them.", "values": {"seebeck_coefficient_microvolt_per_K": null}, "structure": {"cell": {"a": 4.411, "c": 7.968}, "sites": [["Ca", "2a", 0, 0, 0], ["Au", "2c", "1/3", "2/3", 0.25], ["As", "2d", "1/3", "2/3", 0.75]], "relaxed_in": "r²SCAN", "starting_structure": "a calculated one from the Alexandria database"}, "ground_state": {"method": "r²SCAN", "program": "dft", "energy_above_hull_meV_per_atom": 0, "magnetic_order": "none"}, "notes_on_the_results": {"notes": ["The fit to HSE06's levels misses by more than our check allows. So the figures are only a guide, and aren't counted as this crystal's values.", "The bands are r²SCAN's, corrected by a fit to HSE06's own levels at 62 k-points. Near the edges the fit misses a point that is left out of it by about 32 meV, on average.", "The bands have an overlap of 0.35 eV, against an overlap of 0.27 eV in r²SCAN with spin–orbit coupling. A narrow gap or an overlap can change much with the method, and these results with it. HSE06 was made self-consistent on a thin k-mesh, which can widen a narrow gap by about 0.05 eV.", "Within 0.3 eV of their bottom, the conduction bands have minima at a point near k = (0, 0, 0.46) (2 valleys). Here k is in the reciprocal axes of the conventional cell. Near the valence band's top the fit misses one of HSE06's own levels by 64 meV. Near the conduction band's bottom the fit misses one of HSE06's own levels by 38 meV, so a valley there may be only the fit's, and the electrons' masses and coefficients may be well off. Valleys with a barrier of under 15 meV between them count as one.", "If the real crystal has a gap, even HSE06 may leave it too narrow or closed, since the structure was relaxed without one, which can move the bonds that set it.", "The undoped crystal's own electrons and holes change the coefficient by 10 μV/K or more up to 10²⁰ per cm³ at 300 K, up to 10²⁰ at 600 K and up to 10²⁰ at 900 K, and the second set's often at heavier doping and lower temperature too. Those values, of which some even have their sign reversed, hang on the overlap, and on giving electrons and holes the same relaxation time.", "The undoped values hang on the overlap, and the coefficient above all on the assumption that electrons and holes have the same relaxation time. At 600 and 900 K the two sets disagree even in its sign, so the bands alone don't settle it.", "The highest power factor is sought among the dopings of 10¹⁷ to 10²¹ per cm³ that give the coefficient the carriers' own sign, and leave the Fermi level within 0.5 eV of the overlap. At 300, 600 and 900 K it is still rising at one of those limits. At 300, 600 and 900 K its coefficient is under 100 μV/K in size, so the carriers' own conduction of heat would leave a poor thermoelectric.", "The remaining notes are on the crystal's structure and ground state.", "The crystal's relaxation began in space group P6_3mc with 6 atoms in the primitive cell, and ended within 0.03 Å of the higher symmetry of space group P6_3/mmc."]}, "run_times": {"this_property": ["r²SCAN+SOC single point with band energies, 7 runs (6 atoms, 600 k-points): from 13 s (bands at 8 k-points) to 35 s (bands at 62 k-points) on 16 vCPUs, summing to 2.6 min.", "Gaussian-process model of a hybrid's correction to the bands, 5 runs: 2 s each on 4 vCPUs (AMD EPYC), summing to 10 s.", "HSE06+SOC single point with band energies, 4 runs (6 atoms, 48 k-points, light settings): from 69 s to 4.1 min (both of those: bands at 12 k-points) on 16 vCPUs, summing to 9.5 min.", "BoltzTraP2, band interpolation and Boltzmann transport (6 atoms, 6 bands, 363 irreducible k-points): 31 s on 4 vCPUs (AMD EPYC).", "BoltzTraP2, band interpolation and search for valleys (6 atoms, 6 bands, 363 irreducible k-points): 30 s on 4 vCPUs (AMD EPYC).", "Together these used 3.3 vCPU-hours."]}}